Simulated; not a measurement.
{"formula": "MnSc2VO6", "space_group": "P1", "property": "band gap", "method": {"name": "HSE06, without phonons or spin–orbit coupling", "program": "dft", "known_error": "In our tests on 44 magnetic insulators of 3d metals, HSE06 missed the measured gap, mostly an edge of absorption, by 0.7 eV on average, and was usually too wide."}, "notes": ["Whether the gap is direct is judged in the zone of the magnetic cell, which is twice as large as the crystal's primitive cell and folds its bands.", "HSE06 can hold up moments and open a false gap in a compound that is really a metal, as many with one d electron or a mixed valence are.", "The remaining notes are on the crystal's structure and ground state.", "r²SCAN+U can choose the wrong magnetic order, or give one to a crystal that really has none."], "structure": {"cell": {"a": 5.204, "b": 5.241, "c": 5.567, "alpha": 61.95, "beta": 62.65, "gamma": 60.47}, "sites": [["Mn", "1a", 0, 0, 0], ["Sc", "1a", 0.2139, 0.2097, 0.3533], ["Sc", "1a", 0.7119, 0.7239, 0.8461], ["V", "1a", 0.5074, 0.5161, 0.4639], ["O", "1a", 0.1297, 0.788, 0.6538], ["O", "1a", 0.3194, 0.6021, 0.1805], ["O", "1a", 0.4046, 0.1402, 0.659], ["O", "1a", 0.5982, 0.9034, 0.1695], ["O", "1a", 0.7659, 0.4277, 0.6476], ["O", "1a", 0.8923, 0.3235, 0.1731]], "relaxed_in": "r²SCAN+U (U = 1.7 eV on Mn and 1 eV on V)", "starting_structure": "a calculated one from the Alexandria database"}, "values": {"band_gap_eV": 2.45, "gap_type": "indirect", "least_direct_gap_eV": 2.56, "sizes_of_the_largest_moments_within_atomic_spheres_μB": {"Mn": 4.09, "V": 0.8}}, "ground_state": {"method": "r²SCAN+U", "program": "dft", "energy_above_hull_meV_per_atom": 46, "band_gap_eV": 1.21, "magnetic_order": "antiferromagnetic"}, "run_times": {"this_property": ["HSE06 single point with band energies (20 atoms, 32 k-points, bands at 4 k-points, spin-polarised): 82 s on 16 vCPUs (AMD EPYC)."]}}